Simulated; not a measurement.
{"series": "The ions of Hf(OMe)X2, in the gas", "what_changes": "the ligand X", "about": "These values are gathered from the members' own records, and the series may have further members that aren't given here. A pair of members is compared in the methods that have both. The methods disagree on it if two put it in opposite orders, each by more than any stated margin, and it's otherwise too close to tell if one is within that margin. Signs are counted likewise. A percentage is null where the mean size is within the margin. Agreement between methods doesn't show that they're right.", "quantities": [{"quantity": "the vertical ionisation energy, in eV", "methods_and_checks": ["Single points in PySCF, in a triple-zeta basis with diffuse functions (quadruple zeta for CCSD(T)), on ωB97X-D3(BJ) structures, with a shared spin–orbit shift and, unless the value is vertical, zero-point energy. A member may never have been made. The check that follows covers only the members that are marked as within it. On 24 measured vertical ionisation energies of transition metals' compounds (d⁰ and d¹⁰ halides and oxides, metallocenes and two carbonyls), ωB97M-V is off by a mean of 0.22 eV (2.3%), which passes the limit of 5% that was set beforehand, as do its trends."], "members": [{"member": "HfCp2(OMe) (X = Cp)", "ωB97M-V": 5.46, "PBE0-D3(BJ)": 5.5, "r²SCAN-D4": 5.59, "B2GP-PLYP-D3(BJ)": 5.42}, {"member": "Hf(MeCp)2(OMe) (X = MeCp, methylcyclopentadienyl)", "ωB97M-V": 5.32, "PBE0-D3(BJ)": 5.35, "r²SCAN-D4": 5.44, "B2GP-PLYP-D3(BJ)": 5.28}, {"member": "HfCl2(OMe) (X = Cl)", "ωB97M-V": 7.38, "PBE0-D3(BJ)": 7.41, "r²SCAN-D4": 7.46, "B2GP-PLYP-D3(BJ)": 7.34, "CCSD(T)": 7.36}, {"member": "Hf(NMe2)2(OMe) (X = NMe2, dimethylamido)", "ωB97M-V": 5.69, "PBE0-D3(BJ)": 5.72, "r²SCAN-D4": 5.79, "B2GP-PLYP-D3(BJ)": 5.62}], "agreement": {"margin": 0.05, "all methods": {"on_each_member's_sign": {"agree": 4, "disagree": 0}, "on_each_pair's_order": {"agree": 6, "disagree": 0}}, "PBE0-D3(BJ) against ωB97M-V": {"on_each_member's_sign": {"agree": 4, "disagree": 0}, "on_each_pair's_order": {"agree": 6, "disagree": 0}, "mean_difference": 0.0325, "mean_absolute_difference_as_percent_of_the_mean_size": 0.5, "mean_absolute_difference_in_changes_between_members_as_percent_of_their_mean_size": 0.5}, "r²SCAN-D4 against ωB97M-V": {"on_each_member's_sign": {"agree": 4, "disagree": 0}, "on_each_pair's_order": {"agree": 6, "disagree": 0}, "mean_difference": 0.107, "mean_absolute_difference_as_percent_of_the_mean_size": 1.8, "mean_absolute_difference_in_changes_between_members_as_percent_of_their_mean_size": 2.7}, "B2GP-PLYP-D3(BJ) against ωB97M-V": {"on_each_member's_sign": {"agree": 4, "disagree": 0}, "on_each_pair's_order": {"agree": 6, "disagree": 0}, "mean_difference": -0.0475, "mean_absolute_difference_as_percent_of_the_mean_size": 0.8, "mean_absolute_difference_in_changes_between_members_as_percent_of_their_mean_size": 1.4}}}, {"quantity": "the adiabatic ionisation energy, in eV", "methods_and_checks": ["Single points in PySCF, in a triple-zeta basis with diffuse functions (quadruple zeta for CCSD(T)), on ωB97X-D3(BJ) structures, with a shared spin–orbit shift and, unless the value is vertical, zero-point energy. A member may never have been made. Each ion has the lowest form that any start reached. Other isomers weren't searched for, and may lie lower. The check that follows covers only the members that are marked as within it. On 23 measured adiabatic ionisation energies of transition metals' compounds (small oxides, carbonyls, Cp compounds and three monofluorides), ωB97M-V is off by a mean of 0.22 eV (2.9%), which passes the limit of 5% that was set beforehand, as do its trends."], "members": [{"member": "HfCp2(OMe) (X = Cp)", "ωB97M-V": 5.39, "PBE0-D3(BJ)": 5.42, "r²SCAN-D4": 5.52, "B2GP-PLYP-D3(BJ)": 5.36}, {"member": "Hf(MeCp)2(OMe) (X = MeCp, methylcyclopentadienyl)", "ωB97M-V": 5.25, "PBE0-D3(BJ)": 5.28, "r²SCAN-D4": 5.37, "B2GP-PLYP-D3(BJ)": 5.22}, {"member": "HfCl2(OMe) (X = Cl)", "ωB97M-V": 7.12, "PBE0-D3(BJ)": 7.11, "r²SCAN-D4": 7.13, "B2GP-PLYP-D3(BJ)": 7.09, "CCSD(T)": 7.14}, {"member": "Hf(NMe2)2(OMe) (X = NMe2, dimethylamido)", "ωB97M-V": 5.45, "PBE0-D3(BJ)": 5.47, "r²SCAN-D4": 5.48, "B2GP-PLYP-D3(BJ)": 5.39}], "agreement": {"margin": 0.05, "all methods": {"on_each_member's_sign": {"agree": 4, "disagree": 0}, "on_each_pair's_order": {"agree": 5, "disagree": 0, "too_close_to_tell": 1}}, "PBE0-D3(BJ) against ωB97M-V": {"on_each_member's_sign": {"agree": 4, "disagree": 0}, "on_each_pair's_order": {"agree": 5, "disagree": 0, "too_close_to_tell": 1}, "mean_difference": 0.0175, "mean_absolute_difference_as_percent_of_the_mean_size": 0.4, "mean_absolute_difference_in_changes_between_members_as_percent_of_their_mean_size": 2.3}, "r²SCAN-D4 against ωB97M-V": {"on_each_member's_sign": {"agree": 4, "disagree": 0}, "on_each_pair's_order": {"agree": 5, "disagree": 0, "too_close_to_tell": 1}, "mean_difference": 0.0725, "mean_absolute_difference_as_percent_of_the_mean_size": 1.2, "mean_absolute_difference_in_changes_between_members_as_percent_of_their_mean_size": 7.9}, "B2GP-PLYP-D3(BJ) against ωB97M-V": {"on_each_member's_sign": {"agree": 4, "disagree": 0}, "on_each_pair's_order": {"agree": 5, "disagree": 0, "too_close_to_tell": 1}, "mean_difference": -0.0375, "mean_absolute_difference_as_percent_of_the_mean_size": 0.6, "mean_absolute_difference_in_changes_between_members_as_percent_of_their_mean_size": 1.6}}}, {"quantity": "the adiabatic electron affinity, in eV", "methods_and_checks": ["Single points in PySCF, in a triple-zeta basis with diffuse functions (quadruple zeta for CCSD(T)), on ωB97X-D3(BJ) structures, with a shared spin–orbit shift and, unless the value is vertical, zero-point energy. A member may never have been made. Each ion has the lowest form that any start reached. Other isomers weren't searched for, and may lie lower. The check that follows covers only the members that are marked as within it. On 36 measured adiabatic electron affinities of transition metals' compounds (mostly oxides and carbonyls, with only two halides), ωB97M-V is off by a mean of 0.20 eV (9.8%), which passes the limit of 12% that was set beforehand, as do its trends."], "members": [{"member": "HfCp2(OMe) (X = Cp)", "note": "In ωB97M-V the anion lies above the neutral and a free electron, so it's at best metastable. HfCp2(OMe)⁻ holds its electron so weakly that more diffuse functions might bind it markedly more.", "ωB97M-V": -0.05, "PBE0-D3(BJ)": -0.02, "r²SCAN-D4": 0.03, "B2GP-PLYP-D3(BJ)": 0.08}, {"member": "Hf(MeCp)2(OMe) (X = MeCp, methylcyclopentadienyl)", "note": "Hf(MeCp)2(OMe)⁻ holds its electron so weakly that more diffuse functions might bind it markedly more.", "ωB97M-V": 0.01, "PBE0-D3(BJ)": 0.05, "r²SCAN-D4": 0.1, "B2GP-PLYP-D3(BJ)": 0.14}, {"member": "HfCl2(OMe) (X = Cl)", "ωB97M-V": 0.95, "PBE0-D3(BJ)": 0.84, "r²SCAN-D4": 0.75, "B2GP-PLYP-D3(BJ)": 0.95, "CCSD(T)": 1.07}, {"member": "Hf(NMe2)2(OMe) (X = NMe2, dimethylamido)", "ωB97M-V": 0.2, "PBE0-D3(BJ)": 0.13, "r²SCAN-D4": 0.08, "B2GP-PLYP-D3(BJ)": 0.24}], "agreement": {"margin": 0.05, "all methods": {"on_each_member's_sign": {"agree": 2, "disagree": 0, "too_close_to_tell": 2}, "on_each_pair's_order": {"agree": 4, "disagree": 0, "too_close_to_tell": 2}}, "PBE0-D3(BJ) against ωB97M-V": {"on_each_member's_sign": {"agree": 2, "disagree": 0, "too_close_to_tell": 2}, "on_each_pair's_order": {"agree": 6, "disagree": 0}, "mean_difference": -0.0275, "mean_absolute_difference_as_percent_of_the_mean_size": 20.7, "mean_absolute_difference_in_changes_between_members_as_percent_of_their_mean_size": 17.2}, "r²SCAN-D4 against ωB97M-V": {"on_each_member's_sign": {"agree": 2, "disagree": 0, "too_close_to_tell": 2}, "on_each_pair's_order": {"agree": 4, "disagree": 0, "too_close_to_tell": 2}, "mean_difference": -0.0375, "mean_absolute_difference_as_percent_of_the_mean_size": 40.5, "mean_absolute_difference_in_changes_between_members_as_percent_of_their_mean_size": 33.5}, "B2GP-PLYP-D3(BJ) against ωB97M-V": {"on_each_member's_sign": {"agree": 2, "disagree": 0, "too_close_to_tell": 2}, "on_each_pair's_order": {"agree": 6, "disagree": 0}, "mean_difference": 0.075, "mean_absolute_difference_as_percent_of_the_mean_size": 24.8, "mean_absolute_difference_in_changes_between_members_as_percent_of_their_mean_size": 15.0}}}, {"quantity": "the peak of the total cross section for ionisation by electrons, in Å²", "methods_and_checks": ["The binary-encounter-Bethe (BEB) model, on PySCF's Hartree–Fock orbitals with its threshold moved to DFT's ionisation energy, or on G₀W₀'s levels from ωB97X-D3(BJ). Both have core potentials beyond Ne. On 1 measured peak cross section of a transition metal's compound, BEB on Hartree–Fock's levels is off by 0.30 Å² (2.0%), but that is too few to judge."], "members": [{"member": "HfCp2(OMe) (X = Cp)", "BEB on Hartree–Fock's levels": 30.7, "BEB on G₀W₀'s levels": 35.2}, {"member": "Hf(MeCp)2(OMe) (X = MeCp, methylcyclopentadienyl)", "BEB on Hartree–Fock's levels": 36.0, "BEB on G₀W₀'s levels": 41.4}, {"member": "HfCl2(OMe) (X = Cl)", "BEB on Hartree–Fock's levels": 14.3, "BEB on G₀W₀'s levels": 16.2}, {"member": "Hf(NMe2)2(OMe) (X = NMe2, dimethylamido)", "BEB on Hartree–Fock's levels": 24.6, "BEB on G₀W₀'s levels": 28.2}], "agreement": {"BEB on G₀W₀'s levels against BEB on Hartree–Fock's levels": {"on_each_member's_sign": {"agree": 4, "disagree": 0}, "on_each_pair's_order": {"agree": 6, "disagree": 0}, "mean_difference": 3.85, "mean_absolute_difference_as_percent_of_the_mean_size": 14.6, "mean_absolute_difference_in_changes_between_members_as_percent_of_their_mean_size": 16.0}}}, {"quantity": "the mean static electronic polarisability, in Å³", "methods_and_checks": ["ωB97M-V without its VV10 term, in PySCF, with all electrons in x2c-TZVPPall and diffuse functions. The polarisability is the electronic part alone, from the dipole in small static fields. The check that follows covers only the members that are marked as within it. On 16 measured polarisabilities (of hydrides, halides, three metallocenes and OsO4), ωB97M-V is off by a mean of 0.31 Å³ (3.6%), which passes the limit of 6% that was set beforehand, as do its trends."], "members": [{"member": "HfCp2(OMe) (X = Cp)", "ωB97M-V": 23.7}, {"member": "Hf(MeCp)2(OMe) (X = MeCp, methylcyclopentadienyl)", "ωB97M-V": 27.4}, {"member": "HfCl2(OMe) (X = Cl)", "ωB97M-V": 13.6}, {"member": "Hf(NMe2)2(OMe) (X = NMe2, dimethylamido)", "ωB97M-V": 21.5}]}]}